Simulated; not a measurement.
{"formula": "Ba3SiO5", "space_group": "I4/mcm", "property": "point defect", "of": {"defect": "C on O's site", "site": ["O", "16l", 0.1272, 0.6272, 0.3373]}, "method": {"name": "r²SCAN supercell at one k-point, searched from several starting structures in PBEsol, relaxed in VASP, given its energies by single points in our DFT code, corrected for its size, and set against HSE06's band edges", "program": "VASP 6.6.1 for the supercells' structures, with our DFT code for their energies, our DFT code for the band edges and the permittivity, our DFT code for the search for higher spins, and pydefect 0.10.1 for the correction", "known_error": "Twenty-four acceptors' levels were 0.26 eV from measured ones on average, and mostly too deep; formation energies were 0.5 eV off for Schottky and Frenkel pairs, nearly all in halides, and a like calculation of neutral oxygen vacancies was 0.8 eV off. All those tests but the oxygen vacancies' had VASP's energies for the supercells, and not our DFT code's. For those energies the cells weren't relaxed again in our DFT code, which would usually change the energies only slightly. A capture's relaxation and emission peak are more sensitive to that."}, "notes": ["The remaining notes are on the crystal's structure and ground state.", "The gap in r²SCAN is typically 20 to 30% too narrow, by our tests."], "caution": "Some of these results are doubtful; see the notes after them.", "structure": {"cell": {"a": 7.299, "c": 11.273}, "sites": [["Ba", "4a", 0, 0, 0.25], ["Ba", "8h", 0.1824, 0.6824, 0], ["Si", "4b", 0, 0.5, 0.25], ["O", "4c", 0, 0, 0], ["O", "16l", 0.1272, 0.6272, 0.3373]], "relaxed_in": "r²SCAN", "starting_structure": "a measured one from the Crystallography Open Database"}, "values": {"host_band_gap_eV": 5.01, "stable_charges": null, "transition_levels": [{"charges": "+4/+3", "above_valence_band_eV": null, "below_conduction_band_eV": null}, {"charges": "+3/+1", "above_valence_band_eV": null, "below_conduction_band_eV": null}, {"charges": "+1/0", "above_valence_band_eV": 1.48, "below_conduction_band_eV": 3.53}, {"charges": "0/-1", "above_valence_band_eV": 2.42, "below_conduction_band_eV": 2.6}, {"charges": "-1/-2", "above_valence_band_eV": 3.22, "below_conduction_band_eV": 1.79}], "formation_energy_with_fermi_level_at_valence_band_top_eV": {"+4": null, "+3": null, "+2": null, "+1": 1.82, "0": 3.3, "-1": 5.72, "-2": 8.94}, "formation_energy_with_fermi_level_in_mid_gap_eV": 3.21, "growth_for_these_energies": {"favours_the_defect": "most", "chemical_potentials_from_elements_at_0_K_eV": {"C": -0.13, "O": -5.35}, "in_equilibrium_with": ["solid Ba₂SiO₄ from the Materials Project", "solid BaC₆ from the Materials Project", "solid Ba₃SiO from the Materials Project"]}, "unpaired_electrons": {"+4": null, "+3": 1, "+1": 1, "0": 2, "-1": 1, "-2": 0}}, "ground_state": {"method": "r²SCAN", "program": "our DFT code", "energy_above_hull_meV_per_atom": 0, "magnetic_order": "none"}, "notes_on_the_results": {"notes": ["Charges from +4 to −2 were calculated, in a supercell of 72 atoms whose images lie 10.3 Å apart. There, at one mean-value k-point, away from Γ, VASP relaxed 23 defect structures with PBEsol, and then, with r²SCAN, the best at each charge that the defect held. A relaxation stops, often at its first step in the second functional, once it is predicted to gain under 4 meV more in the first or 8 meV in the second, and that gain is counted. One that runs out of steps may have up to 50 meV left. The size correction (after Kumagai and Oba) uses a static permittivity of 20 to 28 by axis. Of two sites it is on the one that is lowest at a charge of −2, by 1.83 eV in PBEsol. Its other charges were started only there, and on another site its levels may differ.", "Aligned by the mean electrostatic potential, HSE06's valence-band top lies 0.76 eV below r²SCAN's, and its conduction-band bottom 0.37 eV above r²SCAN's, whose gap is 3.89 eV with the supercell's settings. Unless it is said below, a deep level stays put while those edges move, so its depth changes by that edge's shift.", "The formation energies and levels are from single points in our DFT code with r²SCAN, at the same k-point, on the structures that VASP relaxed: the perfect cell's and the defect's at charges of +4, +3, +2, +1, 0, −1 and −2. The elements' energies are our DFT code's too, as the chemical potentials are. The structures, the spins, the orbitals that decide which states count and the relaxation that follows a capture are VASP's. So are r²SCAN's own gap and band edges above, and the energy by which the perfect crystal traps a carrier, which therefore compares only roughly with the energies here.", "At a charge of −2, it has 1 Si at 1.76 Å and 1 Ba at 2.65 Å, where O had 1 Si at 1.64 Å and 1 Ba at 2.69 Å. At a charge of −1, with one unpaired electron and 69% of the atoms' spin on one C, it has 1 Si at 1.79 Å, where O had 1 Si at 1.64 Å. At a charge of 0, with two unpaired electrons and 70% of the atoms' spin on one C, it has 1 Si at 1.84 Å, where O had 1 Si at 1.64 Å. At a charge of +1, with one unpaired electron and 64% of the atoms' spin on one C, it has 1 O at 1.49 Å, where O had 1 Si at 1.64 Å, and lies 0.8 Å off the site, and 2 O atoms have moved 0.7 to 0.9 Å towards the defect's site. At a charge of +3, with one unpaired electron and 75% of the atoms' spin on one C and one O, it has 1 O at 1.23 Å, where O had 1 Si at 1.64 Å, and lies 0.4 Å off the site, and one O atom has moved 1.6 Å towards the defect's site.", "Where a closed shell's last filled and first empty orbitals lay close in energy and were at least partly localised, our DFT code relaxed it in r²SCAN both without spin and as a triplet. For the charge of +4, where they lay 0.25 eV apart, the triplet puts a hole into the valence band, and so isn't counted as a state of the defect; its total energy is 0.06 eV higher than the closed shell's. With the true, wider gap the defect might hold such a triplet, so the spin at +4 is unsure in r²SCAN. No state with opposed spins and no net moment was sought.", "This method gives each carrier all of its band edge's move from r²SCAN to HSE06, or none of it, though a carrier may really take a part. Carriers that several atoms near the defect share are given none, which may leave the calculated state too low at a charge of +4, +3 and +2. So the energy at a charge of +4 or +3 turns on that, and isn't settled. That leaves the list of stable charges and the levels (+4/+3) and (+3/+1) unsettled.", "These numbers aren't settled, and are only for information. With the Fermi level at the valence-band top, the formation energy came out at −0.48 eV at a charge of +4 and −0.38 eV at +3.", "O₂ is taken as no richer than at 1000 K and 1 bar, and all else is at 0 K. With the Fermi level less than 0.54 eV below the conduction-band bottom its energy is below zero, so it would form until it had pushed the Fermi level back.", "The size correction reaches 1.5 eV, so the energy at a charge of +4 is less sure. By this method, the last hole at a charge of +4 is bound hardly more deeply, if at all, than one that traps itself in the perfect crystal, which gains 0.50 eV with its self-interaction avoided. So it may belong or pass to the host, and that charge may not be stable. Its structure at a charge of +4 isn't described here, and may differ by bonds that are broken or made. No charge more positive than +4 was calculated, though it may reach one, so a level may be missing, and the formation energy too high. Each charge's spin was chosen in PBEsol, unless a triplet was run as above, and at a k-point that splits degenerate levels, so a higher one may be the true one. Only the nearest neighbours are listed, so longer bonds may be left out. HSE06 often makes so wide a gap too narrow, by a few tenths of an eV or, in the widest, by over 2 eV, so levels may lie further from one edge or both than is given, and one just inside the true gap may be missed. The edges' error also passes into the formation energies of charged states, and of those with a shallow or localised carrier.", "With two or more holes, this defect may have a lower structure than the search found, since the atoms around it can then bond or move in more ways than were tried. So the values that this is likeliest to change aren't given, and the others are for the structures that were found."]}, "run_times": {"this_property": ["Our DFT code, r²SCAN single point, 9 runs: from 8 s (18 atoms, 32 k-points) to 1.7 min (72 atoms, 1 k-point, spin-polarised, charged cell) on 4 vCPUs, summing to 7.0 min.", "Our DFT code, HSE06 single point with band energies (18 atoms, 16 k-points, bands at 1 k-point): 31 s on 16 vCPUs (AMD EPYC).", "Our DFT code, r²SCAN single point with band energies (18 atoms, 75 k-points, bands at 4 k-points): 6 s on 4 vCPUs (AMD EPYC).", "Our DFT code, r²SCAN DFPT Γ-point phonons, permittivity and Born charges with their ground state (18 atoms, 32 k-points, 32-point k-mesh for the density and further k-points of its own for the field's response): 26 s on 16 vCPUs (AMD EPYC).", "pydefect, finite-size charge corrections, 27 runs: 2 to 4 s each on 4 vCPUs, summing to 60 s.", "Our DFT code, r²SCAN relaxation of a supercell's atoms, to compare its spins, 2 runs (72 atoms, 1 k-point): 74 s (3 steps) and 4.8 min (spin-polarised, 6 steps) on 4 vCPUs (Intel Xeon).", "Its runs, timed or not, include those on the perfect crystal, and any on an element, but not those behind its hull of competing phases."]}}